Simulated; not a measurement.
{"film": "TiAl", "face": "γ-TiAl(110)", "precursor": "TiF4", "co_reactants": ["AlH3(N(CH3)3)"], "about": "A calculated cycle of thermal atomic layer deposition (ALD), in growth on one face of the film itself, so it says nothing of nucleation on another material. Its values are calculated, and use a measurement only where they say so. The precursor and the process may never have been tried, and volatility wasn't calculated. * marks an adsorbed species, (g) a gas and (s) a solid. Formulas show which atoms are joined, and no multiple bonds.", "caveat": "In rev-vdW-DF2's tests of this slab with Cl, CO and an adatom, a finer k-mesh than the energies' moved an energy of adsorption by up to 0.02 eV (1.3%), a wider cell (where the site was the same) by 0.02 eV (1.4%), and more held layers by 0.09 eV (6.0%), where the percentages are of those energies' mean size. The film is taken to be this form of the crystal, though it may grow in another, or be amorphous. The clean slab has no moment in rev-vdW-DF2, but r²SCAN+rVV10 has a magnetic state that is 5 meV an atom lower, which isn't used.", "series": ["Thermal ALD on γ-TiAl(110) with AlH3(N(CH3)3), in which the metal's precursor changes", "Thermal ALD on γ-TiAl(110) from TiF4, in which the co-reactant changes", "Thermal ALD from TiF4 and AlH3(N(CH3)3), in which the film or its face changes"], "conditions": "TiF4 at 10 Pa for 2 s, then AlH3(N(CH3)3) at 100 Pa for 10 s, each followed by 5 s in vacuum.", "method": {"slab": "The slab was cut from the crystal at rev-vdW-DF2's lattice (a = 2.808, c = 4.064 Å), and is 8.4 Å thick, with its lowest 57% of atoms held and Al outermost. Its indices are those of the usual four-atom cell, whose a is √2 times that one. In rev-vdW-DF2 it had the lowest surface energy, by only 1 to 3%, of 8 endings of 5 low-index faces that aren't polar, each in its smallest cell, at chemical potentials midway between those of the film's equilibria with its two neighbouring solids.", "dft": "Plane-wave PAW DFT in our DFT code. Each adsorbed fragment and each step was calculated alone on a slab about 11 to 14 Å wide. Learned potentials proposed poses and paths, and rev-vdW-DF2 gave the structures and the adsorbates' harmonic vibrations. r²SCAN+rVV10, optB88-vdW and RPBE are single points on those. optB88-vdW is close kin to rev-vdW-DF2, so their agreement shows little. RPBE has no dispersion, and can leave a molecule unbound on those structures, which acts as a false barrier to its landing, so its kinetics means little for bulky precursors. r²SCAN+rVV10 would make this slab a magnet, so for states with a moment it ran without spin, and rev-vdW-DF2's change with spin was added. ", "network": "The steps were listed by rule: the loss of each ligand, the scissions of small fragments, chosen transfers of H and of ligands, and the ways to volatile products. A step outside that list may be faster. A metal complex or silane that any of our cycles doses is taken only in the pose in which it lands, even where a step makes it on the face. Some have a form that is lower by 0.2 to about 2 eV, so such a step can be far too slow. A larger ligand breaks down only by the one or two routes that a rough search with the learned potential PET-MAD found easiest, and takes H in one order. That choice matters: for one Ru precursor, adding other cycles' carbon fragments cut the growth 7 to 600 times, and the precursor's own deposition thousands of times. The co-reactant by itself runs on all this cycle's steps, which depend on the precursor's ligands, so its own deposit, and whether growth counts as self-limited, can differ greatly between cycles on one face.", "rates": "Harmonic transition-state theory, on the adsorbates' own modes less a saddle's lowest, with those under 50 cm⁻¹ raised to that, and ideal gases with their full entropy. There's no tunnelling, and equivalent paths count once. Diffusion and a molecule's landing in its adsorbed state are assumed to have no barrier. An atom joins or leaves a solid, with no barrier, as a bare adatom. On a flat face a lone one usually lies well above the solid, so the last ligand may leave more easily at a real step or island. A metal atom can also do so with one of the face's O, as at a kink, and in a further run with one halogen. Either can give etching, which may or may not be real. Where DFT's layers of a compound film's own elements, or of Al or Zn, gather into islands, atoms also pass straight between those and the solids, which can speed etching as well as growth, though a step's values are a lone adatom's. Other atoms first have to leave theirs.", "simulation": "Our own mean-field rate equations, with 15 sites a nm² and nothing fitted to measurements, ran from the clean face for up to 100 cycles. Residues can go on building up for thousands, so even a growth that isn't marked as still changing may later fall, or stop. By-products never return, one with a metal, Si or B but no C or H leaves no faster than its vapour pressure in that functional allows (where it isn't also a reactant, and the calculated solids and 100 Pa of O2 can make it up; RPBE's is often many powers of ten above the others', and can give false etching), and the face keeps its structure. In a cycle, residues stay on top and block the face, and a solid that their chemical potentials favour is only noted. The precursor was also run by itself, on the steps that all its cycles on this face share, and once more with its metal's carbides, nitrides, oxides and phosphides free to grow and one atomic layer of the film within reach. Any carbon of its own can also become graphite, with no barrier, in a third such run, and in no other. In those three its own O, and its N except on a nitride, are crowded as its other fragments are. No other solid has a surface of its own, so the model can miss the growth of an oxide that ends a real window. The cycles ended sooner only where they repeated exactly, or were very slow to integrate. Any others are marked as still changing if their deposit varied by over 5% plus 0.005 atoms a nm² in the last 30, unless they swing. A swing's mean can depend on the time steps. The metal and each calculated compound of the film's two elements can grow, with no barrier to nucleation or to mixing, though a bare metal atom reaches a compound only through its pure solid, and one atomic layer of the earlier film can react in each cycle, or in the whole of a reactant's run by itself. Many windows rest on that depth. Bare foreign adatoms that are under 1e-20 a site name no solid, unless the face also holds islands of them, or bare carbon chains.", "crowding": "A fragment's binding weakens as in DFT's layers of it, or of one with the same two or more atoms other than H, and steeply beyond the densest, which a small cell can make too sharp for a large ligand. Any other, and NH3, is raised by the layer's spreading pressure times its van der Waals footprint, and if it's volatile by at most its binding. Any attraction in DFT's layers is left out, unless single atoms gather into islands. A gas with a calculated vapour pressure counts as volatile above 1e-4 Pa, a sharp switch that can itself start or stop the growth. Only this cycle's own layers lend their curves, so another cycle on this face may crowd the same fragment differently. A molecule that may lie on top of the layer takes almost no room, so one that evaporates slowly can pile up past a layer. A metal complex's saddle is raised as its reactants are, and any other by the mean of its two sides. There are no hydrogen bonds between unlike species, so NH3 and H2O are hindered too much. In 5678 of our rev-vdW-DF2 calculations of a fragment or a saddle in a layer of another, made after this rule was chosen, the mean rise was 0.52 eV, and 0.80 eV by this rule, whose mean error was 0.50 eV (77% of the rises' mean size). 40% of those layers were of O, CO, Cl or F, and 75% on pure metals. A full layer can jam, since a step's products need their whole size in it, which can give a false lack of growth. Growth can be very sensitive to those sizes: making one residue 7% smaller cut one cycle's a hundredfold, and giving fragments that differ only in H their own sizes, in place of one, moved some onsets by over 200 K, in several functionals alike. The model also assumes that H crowds only H, that bare metal atoms crowd only each other, that a co-reactant's own O, N, halogen, Si, B, Al or Zn species crowd only each other (but for O beside a halide or oxide precursor), and that all the rest crowd each other. In DFT's layers those groups do crowd each other. The assumption stands in for a real layer's defects and for reactions on top of it, so the groups' amounts can add up to more than a real face holds. One further run has a single group. Where a layer was calculated in two cells, and its lone fragment binds more strongly in the wider one than in the narrower, that gain is left out, as is any smaller repulsion. Once off its Al, the alane's amine is crowded with the precursor's residues, on its own layer's curve, but is raised by at most its binding."}, "checks_against_measurements": ["This model missed our pass mark against published processes (70% of each outcome right, and temperatures within 50 K, better than guessing their median and 75% in order). So did an earlier version, whose cases guided its changes. It ran at its own doses, on flat faces, and is fitted to no case, but wasn't built blind to any. Growth counted, self-limited or not, at any temperature that the paper tried, unless one foreign solid stayed favoured. The figures are rev-vdW-DF2's. Its new cases are too few for a pass. Of 6 processes that grew the metal, it grew it in 3, but all of those are just old cases with one more dose. In 6 that grew an oxide or a nitride, it grew no metal, but nothing else either. For 7 precursors, its temperatures of decomposition were a mean 219 K from the published ones (42% of the absolute temperature; +162 K with its sign), or 120 K (23%; +40 K) if their carbon can become graphite, against 85 K for guessing their median. Many of the published ones are only upper bounds, and one is disputed. On the old cases, which are no test of the changes, it grew the metal in 19 of the 24 that did (RPBE in 4, and rev-vdW-DF2 in 2 if every adsorbate crowds every other), and wrongly in 3 of the 11 that didn't. It was off by 78 K (16%; +58 K) in 18 lowest reported temperatures of growth, against 47 K for guessing, and by 267 K (50%; +255 K) in 8 of decomposition, or 126 K (24%; +37 K) with graphite, against 86 K. Temperatures outside 50 to 650 °C count as those ends, and without graphite 9 of the 15 precursors didn't decompose below 650 °C. Most of the processes that grew the metal burn the ligands of Ru, Rh or Ir, and none confirms the model's growth from a chloride, or of a silicide or an aluminide.", "Against the tabulated enthalpies of 26 whole reactions of 12 precursors (halides, carbonyls and RuO₄), for each molecule of precursor, the mean absolute error was 1.57 eV (47% of the mean size) in rev-vdW-DF2, 1.59 (47%) in r²SCAN+rVV10, 1.94 (57%) in optB88-vdW and 1.76 (52%) in RPBE. Every one was too far uphill in every method, so the methods' spread doesn't show this error. VASP repeated three of them in all but RPBE, and was a further 0.05 to 0.36 eV uphill (2% to 13% of the error). In rev-vdW-DF2, 93 differences between them of over 0.3 eV (5.1 on average) were 15% off, and 95% had the right sign. So rev-vdW-DF2 missed our pass mark (0.5 eV and 15%). For 3 that burn two precursors' ligands, the mean absolute error was 5.53 eV (8.9% of the mean size) in rev-vdW-DF2, 4.46 (7.1%) in r²SCAN+rVV10, 5.67 (9.1%) in optB88-vdW and 4.88 (7.8%) in RPBE. So rev-vdW-DF2 missed our pass mark (the same).", "Against 15 barriers of small molecules on Ru, Rh, Ir and NiAl, derived from measurements (three are those of functionals that match molecular beams, one of them RPBE), the mean absolute error was 0.41 eV (46% of the mean size) in rev-vdW-DF2, 0.50 (55%) in r²SCAN+rVV10, 0.35 (39%) in optB88-vdW and 0.16 (18%) in RPBE. On average rev-vdW-DF2 put the 7 from the gas 0.56 eV (77%) too low, the 5 splittings on the surface 0.29 eV (31%) too low and the 3 recombinations 0.28 eV (22%) too high. In rev-vdW-DF2, 29 differences between them of over 0.2 eV (0.87 on average) were 58% off, and 86% had the right sign. So rev-vdW-DF2 missed our pass mark (0.2 eV and 25%, with differences under 50% off and 85% right in sign). RPBE met it. Trends between faces are barely tested. No measured case had a halogen, a precursor or a large ligand, or was on Mo or a silicide.", "Against 9 binding energies of H, O and small molecules on Ru, Rh and Ir, derived from measurements, the mean absolute error was 0.33 eV (29% of the mean size) in rev-vdW-DF2, 0.49 (43%) in r²SCAN+rVV10, 0.33 (29%) in optB88-vdW and 0.29 (25%) in RPBE. In rev-vdW-DF2, all of them were too strong. RPBE's error is mostly that of NH₃ and two alkanes, which it binds too weakly or not at all. In rev-vdW-DF2, 7 differences between them of over 0.2 eV (0.61 on average) were 25% off, and 100% had the right sign. So rev-vdW-DF2 missed our pass mark (0.2 eV and 25%, with differences under 50% off and 85% right in sign). Trends between faces are barely tested. No measured case had a halogen, a precursor or a large ligand, or was on Mo or a compound."], "this_network": {"fragments": 64, "steps": {"with a saddle": 101, "with no saddle on their lowest proposed path": 2, "dropped, since a fragment of theirs falls apart by itself": 1}, "layers": 16}, "how_steps_are_given": "Each functional's list is the reaction energy and the barrier (electronic, in eV), and log10 of the rate constant per second at 200, 300 and 400 °C. All are for the bare face, and count from reactants that lie apart, so crowding changes them. A rate is the constant times each reactant's coverage, and a landing's is for one site at its dose's pressure. The bonds and the prefactor are rev-vdW-DF2's, and the prefactor goes with the electronic barrier at 300 °C. The lists of fastest steps rank only scissions, chosen transfers and desorption, and not additions or most other reverse steps, which may be faster.", "cycle": {"simulation": "rev-vdW-DF2's at 175 °C", "outcome": "the cycles deposit an excess of the co-reactant's metal, off the film's composition; the co-reactant by itself, from the clean face, goes on depositing its own metal", "its last cycle's balance for each Ti atom, to two figures, without traces but with side reactions, which an endless supply of gas can make huge": "1500 AlH3(N(CH3)3)(g) + TiF4(g) → 0.99 Al3Ti(s) + 1400 Al(s) + 1.8 AlHF2(g) + 0.33 AlH2F(g) + 140 AlH3(g) + 1500 N(CH3)3(g) + 2100 H2(g)", "route": "One closed route along that cycle's net flows, for one unit of Al3Ti. Others run beside it, so its net reaction needn't be the balance.", "net": {"reaction": "5 AlH3(N(CH3)3)(g) + TiF4(g) → Al3Ti(s) + 2 AlHF2(g) + 5 N(CH3)3(g) + 13/2 H2(g)", "electronic energy, and free energy at 200, 300 and 400 °C with each gas at 1 bar, in eV": {"rev-vdW-DF2": [-0.23, -4.96, -5.87, -6.79], "r²SCAN+rVV10": [0.0, -4.73, -5.64, -6.56], "optB88-vdW": [0.51, -4.22, -5.13, -6.05], "RPBE": [-1.07, -5.81, -6.72, -7.63]}, "agreement": "The functionals agree on the sign at 300 °C, where they differ by up to 1.59 eV, or 27% of its mean size.", "by_other_methods": {"about": "Enthalpy at 298 K, partly from measurement. The gases and the solid's free atoms are in each method, in Gaussians, with rev-vdW-DF2's vibrations. The atoms condense by their elements' measured enthalpies of sublimation (CRC Handbook, 2000), and a compound forms from its elements in rev-vdW-DF2. It has no spin–orbit coupling, whose lowering of a heavy atom would put deposition further downhill. No rate or simulation uses it. Against the tabulated enthalpies of 12 reductions of gaseous halides and oxides by H₂, the mean absolute error was 0.46 eV (20% of the mean size) in ωB97M-V, 0.55 (23%) in ωB97M(2) and 0.35 (15%) in CCSD(T). So ωB97M-V missed our pass mark (0.5 eV and 15%). On the 26 reactions by which the slabs' methods were checked, the mean absolute error was 0.72 eV (21% of the mean size) in ωB97M-V, 0.85 (25%) in ωB97M(2) and 0.32 (9.4%) in CCSD(T). On the 3 that burn ligands, the mean absolute error was 1.68 eV (2.7% of the mean size) in ωB97M-V, 1.68 (2.7%) in ωB97M(2) and 0.32 (2.1%) in CCSD(T) (on the 1 that gave a value). No scored case had Rh or Ir.", "enthalpy_at_25_°C_eV": {"CCSD(T)": -0.61, "ωB97M-V": -0.51, "ωB97M(2)": -0.22}}}, "doses": [{"dose": "TiF4", "sum": "TiF4(g) → TiF4*", "steps": [{"step": "TiF4(g) → TiF4*", "rev-vdW-DF2": [-2.5, 0.0, 3.9, 3.8, 3.8], "r²SCAN+rVV10": [-2.9, 0.0, 3.9, 3.8, 3.8], "optB88-vdW": [-2.66, 0.0, 3.9, 3.8, 3.8], "RPBE": [-1.49, 0.0, 3.9, 3.8, 3.8]}]}, {"dose": "AlH3(N(CH3)3)", "sum": "5 AlH3(N(CH3)3)(g) + TiF4* → Al3Ti(s) + 2 AlHF2(g) + 5 N(CH3)3(g) + 13/2 H2(g)", "steps": [{"step": "AlH3(N(CH3)3)(g) → AlH3(N(CH3)3)*", "times": "5", "rev-vdW-DF2": [-1.9, 0.0, 4.9, 4.9, 4.9], "r²SCAN+rVV10": [-2.16, 0.0, 4.9, 4.9, 4.9], "optB88-vdW": [-1.82, 0.0, 4.9, 4.9, 4.9], "RPBE": [-1.03, 0.0, 4.9, 4.9, 4.9]}, {"step": "AlH3(N(CH3)3)* → AlH2(N(CH3)3)* + H*", "times": "5", "rev-vdW-DF2": [-0.25, 0.22, 11.3, 11.6, 11.8], "r²SCAN+rVV10": [-0.3, 0.23, 11.2, 11.5, 11.8], "optB88-vdW": [-0.24, 0.28, 10.7, 11.1, 11.4], "RPBE": [-0.29, 0.3, 10.4, 10.9, 11.3], "bonds_at_the_saddle": "Al–H 2.28 Å", "log10_prefactor": 13.5}, {"step": "AlH2(N(CH3)3)* → AlH(N(CH3)3)* + H*", "times": "4", "rev-vdW-DF2": [-0.25, 0.16, 11.4, 11.7, 11.9], "r²SCAN+rVV10": [-0.27, 0.18, 11.1, 11.5, 11.7], "optB88-vdW": [-0.2, 0.21, 10.8, 11.2, 11.5], "RPBE": [-0.17, 0.26, 10.3, 10.8, 11.1], "bonds_at_the_saddle": "Al–H 2.36 Å", "log10_prefactor": 13.1}, {"step": "AlH2(N(CH3)3)* → AlH2* + N(CH3)3*", "rev-vdW-DF2": [0.06, 0.57, 7.6, 8.6, 9.4], "r²SCAN+rVV10": [0.14, 0.71, 6.1, 7.4, 8.3], "optB88-vdW": [0.05, 0.54, 7.9, 8.9, 9.6], "RPBE": [0.09, 0.47, 8.6, 9.5, 10.1], "bonds_at_the_saddle": "Al–N 3.04 Å", "log10_prefactor": 13.6}, {"step": "AlH(N(CH3)3)* → AlH* + N(CH3)3*", "times": "4", "rev-vdW-DF2": [-0.25, 0.37, 9.7, 10.4, 10.9], "r²SCAN+rVV10": [-0.2, 0.49, 8.4, 9.3, 10.0], "optB88-vdW": [-0.27, 0.34, 10.0, 10.6, 11.1], "RPBE": [-0.21, 0.27, 10.8, 11.3, 11.6], "bonds_at_the_saddle": "Al–N 2.86 Å", "log10_prefactor": 13.6}, {"step": "N(CH3)3* → N(CH3)3(g)", "times": "5", "rev-vdW-DF2": [1.06, 1.06, 6.4, 8.1, 9.3], "r²SCAN+rVV10": [1.15, 1.15, 5.4, 7.3, 8.6], "optB88-vdW": [1.12, 1.12, 5.8, 7.6, 8.9], "RPBE": [0.32, 0.32, 13.0, 13.1, 13.1], "log10_prefactor": 17.4}, {"step": "AlH* → Al* + H*", "times": "3", "rev-vdW-DF2": [0.15, 0.98, 2.7, 4.5, 5.7], "r²SCAN+rVV10": [0.21, 1.08, 1.7, 3.6, 5.0], "optB88-vdW": [0.19, 1.01, 2.4, 4.2, 5.5], "RPBE": [0.26, 1.05, 2.0, 3.9, 5.2], "bonds_at_the_saddle": "Al–H 1.88 Å", "log10_prefactor": 13.1}, {"step": "AlH2* + H* → AlH3*", "rev-vdW-DF2": [0.42, 0.43, 8.2, 9.0, 9.5], "r²SCAN+rVV10": [0.47, 0.47, 7.7, 8.6, 9.2], "optB88-vdW": [0.41, 0.43, 8.2, 9.0, 9.5], "RPBE": [0.43, 0.44, 8.1, 8.9, 9.4], "bonds_at_the_saddle": "Al–H 2.22 Å", "log10_prefactor": 12.7}, {"step": "TiF4* + AlH3* → AlH3F* + TiF3*", "rev-vdW-DF2": [0.13, 0.58, 7.3, 8.3, 9.0], "r²SCAN+rVV10": [0.19, 0.61, 6.9, 8.0, 8.8], "optB88-vdW": [0.11, 0.64, 6.7, 7.8, 8.6], "RPBE": [0.06, 0.64, 6.6, 7.8, 8.6], "bonds_at_the_saddle": "Ti–F 3.22 Å, F–Al 1.77 Å", "log10_prefactor": 13.4}, {"step": "AlH3F* → AlH2F* + H*", "rev-vdW-DF2": [-0.17, 0.24, 11.0, 11.4, 11.7], "r²SCAN+rVV10": [-0.18, 0.25, 10.9, 11.3, 11.6], "optB88-vdW": [-0.11, 0.3, 10.5, 10.9, 11.3], "RPBE": [-0.17, 0.3, 10.4, 10.9, 11.2], "bonds_at_the_saddle": "Al–H 2.36 Å", "log10_prefactor": 13.5}, {"step": "AlH2F* → AlHF* + H*", "rev-vdW-DF2": [-0.36, 0.16, 12.1, 12.3, 12.5], "r²SCAN+rVV10": [-0.4, 0.16, 12.1, 12.3, 12.5], "optB88-vdW": [-0.36, 0.18, 11.9, 12.2, 12.4], "RPBE": [-0.31, 0.16, 12.1, 12.4, 12.5], "bonds_at_the_saddle": "Al–H 2.13 Å", "log10_prefactor": 13.7}, {"step": "TiF3* → TiF2* + F*", "rev-vdW-DF2": [0.47, 0.72, 5.5, 6.9, 7.8], "r²SCAN+rVV10": [0.57, 0.88, 3.8, 5.5, 6.6], "optB88-vdW": [0.47, 0.72, 5.6, 6.9, 7.8], "RPBE": [0.46, 0.64, 6.4, 7.6, 8.4], "bonds_at_the_saddle": "Ti–F 3.17 Å", "log10_prefactor": 13.2}, {"step": "TiF2* → TiF* + F*", "rev-vdW-DF2": [0.84, 1.14, 0.9, 3.1, 4.5], "r²SCAN+rVV10": [0.99, 1.35, -1.3, 1.3, 3.0], "optB88-vdW": [0.85, 1.13, 1.1, 3.2, 4.6], "RPBE": [0.74, 1.11, 1.3, 3.4, 4.8], "bonds_at_the_saddle": "Ti–F 3.13 Å", "log10_prefactor": 13.1}, {"step": "TiF* → Ti* + F*", "rev-vdW-DF2": [0.75, 1.03, 1.3, 3.2, 4.5], "r²SCAN+rVV10": [0.87, 1.2, -0.5, 1.7, 3.3], "optB88-vdW": [0.73, 1.01, 1.6, 3.4, 4.7], "RPBE": [0.93, 1.14, 0.2, 2.3, 3.7], "bonds_at_the_saddle": "Ti–F 3.19 Å", "log10_prefactor": 12.3}, {"step": "AlH* + F* → AlHF*", "rev-vdW-DF2": [-0.28, 0.2, 10.6, 11.0, 11.2], "r²SCAN+rVV10": [-0.33, 0.24, 10.2, 10.6, 11.0], "optB88-vdW": [-0.29, 0.19, 10.7, 11.1, 11.3], "RPBE": [-0.33, 0.13, 11.3, 11.6, 11.7], "bonds_at_the_saddle": "Al–F 3.35 Å", "log10_prefactor": 12.7}, {"step": "AlHF* → AlF* + H*", "times": "2", "note": "Its lowest proposed path had no saddle. Any further barrier is the height of a pose on that path over the lowest one.", "rev-vdW-DF2": [-0.39, 0.18, 11.9, 12.2, 12.5], "r²SCAN+rVV10": [-0.43, 0.21, 11.6, 12.0, 12.3], "optB88-vdW": [-0.33, 0.24, 11.3, 11.7, 12.1], "RPBE": [-0.37, 0.2, 11.7, 12.1, 12.4], "log10_prefactor": 13.8}, {"step": "AlF* + F* → AlF2*", "times": "2", "rev-vdW-DF2": [-0.42, 0.19, 10.6, 11.0, 11.3], "r²SCAN+rVV10": [-0.5, 0.23, 10.3, 10.7, 11.0], "optB88-vdW": [-0.43, 0.19, 10.7, 11.1, 11.3], "RPBE": [-0.46, 0.13, 11.3, 11.6, 11.8], "bonds_at_the_saddle": "Al–F 3.34 Å", "log10_prefactor": 12.7}, {"step": "AlF2* + H* → AlHF2*", "times": "2", "rev-vdW-DF2": [0.4, 0.48, 7.8, 8.7, 9.3], "r²SCAN+rVV10": [0.44, 0.52, 7.4, 8.3, 9.0], "optB88-vdW": [0.33, 0.48, 7.9, 8.7, 9.3], "RPBE": [0.37, 0.5, 7.7, 8.6, 9.2], "bonds_at_the_saddle": "Al–H 1.98 Å", "log10_prefactor": 12.9}, {"step": "AlHF2* → AlHF2(g)", "times": "2", "rev-vdW-DF2": [1.9, 1.9, -2.3, 1.0, 3.4], "r²SCAN+rVV10": [2.2, 2.2, -5.5, -1.6, 1.1], "optB88-vdW": [1.91, 1.91, -2.4, 0.9, 3.3], "RPBE": [1.41, 1.41, 2.9, 5.3, 7.0], "log10_prefactor": 17.7}, {"step": "2 H* → H2*", "times": "13/2", "rev-vdW-DF2": [1.09, 1.64, -3.6, -0.4, 1.8], "r²SCAN+rVV10": [1.23, 1.78, -5.1, -1.7, 0.7], "optB88-vdW": [1.04, 1.61, -3.3, -0.1, 2.0], "RPBE": [0.81, 1.47, -1.8, 1.0, 3.1], "bonds_at_the_saddle": "H–H 0.78 Å", "log10_prefactor": 14.0}, {"step": "H2* → H2(g)", "times": "13/2", "rev-vdW-DF2": [0.05, 0.05, 11.7, 11.6, 11.5], "r²SCAN+rVV10": [0.04, 0.04, 11.8, 11.7, 11.6], "optB88-vdW": [0.06, 0.06, 11.6, 11.5, 11.5], "RPBE": [0.0, 0.0, 12.2, 12.0, 11.9], "log10_prefactor": 12.0}, {"step": "Ti* → Ti(s)", "reaction_energy_eV": {"rev-vdW-DF2": -0.58, "r²SCAN+rVV10": -0.61, "optB88-vdW": -0.57, "RPBE": -0.46}}, {"step": "1/3 Ti(s) + Al* → 1/3 Al3Ti(s)", "times": "3", "reaction_energy_eV": {"rev-vdW-DF2": -0.77, "r²SCAN+rVV10": -0.89, "optB88-vdW": -0.74, "RPBE": -0.82}}]}]}, "competing_reactions": {"fastest_steps_of_each_reactant_and_ligand": {"TiF4*": [{"step": "TiF4* + Al* → TiF3* + AlF*", "note": "Its top is the highest of several saddles.", "rev-vdW-DF2": [0.04, 0.4, 8.6, 9.4, 9.9], "r²SCAN+rVV10": [0.05, 0.48, 7.8, 8.7, 9.3], "optB88-vdW": [0.06, 0.42, 8.4, 9.2, 9.7], "RPBE": [-0.15, 0.49, 7.6, 8.5, 9.2], "bonds_at_the_saddle": "Ti–F 1.97 Å, F–Al 2.32 Å", "log10_prefactor": 12.9}, {"step": "TiF4* + AlH3* → AlH3F* + TiF3*", "values": "as above"}, {"step": "TiF4* + AlH2* → AlH2F* + TiF3*", "rev-vdW-DF2": [0.37, 0.65, 6.1, 7.3, 8.2], "r²SCAN+rVV10": [0.47, 0.72, 5.4, 6.7, 7.6], "optB88-vdW": [0.42, 0.64, 6.2, 7.4, 8.2], "RPBE": [0.32, 0.63, 6.3, 7.5, 8.3], "bonds_at_the_saddle": "Ti–F 2.72 Å, F–Al 2.14 Å", "log10_prefactor": 13.1}, {"step": "TiF4* → TiF4(g)", "rev-vdW-DF2": [2.5, 2.5, -8.3, -3.8, -0.7], "r²SCAN+rVV10": [2.9, 2.9, -12.5, -7.2, -3.6], "optB88-vdW": [2.66, 2.66, -9.9, -5.1, -1.8], "RPBE": [1.49, 1.49, 2.5, 5.1, 6.9], "log10_prefactor": 18.2}], "AlH3(N(CH3)3)*": [{"step": "AlH3(N(CH3)3)* → AlH2(N(CH3)3)* + H*", "values": "as above"}, {"step": "AlH3(N(CH3)3)* → AlH3* + N(CH3)3*", "rev-vdW-DF2": [0.22, 1.01, 2.7, 4.5, 5.8], "r²SCAN+rVV10": [0.3, 1.14, 1.4, 3.4, 4.8], "optB88-vdW": [0.22, 0.97, 3.2, 4.9, 6.1], "RPBE": [0.23, 0.82, 4.8, 6.3, 7.2], "bonds_at_the_saddle": "Al–N 3.24 Å", "log10_prefactor": 13.4}, {"step": "AlH3(N(CH3)3)* → AlH3(N(CH3)3)(g)", "rev-vdW-DF2": [1.9, 1.9, -1.9, 1.5, 3.9], "r²SCAN+rVV10": [2.16, 2.16, -4.6, -0.8, 1.9], "optB88-vdW": [1.82, 1.82, -1.0, 2.2, 4.5], "RPBE": [1.03, 1.03, 7.4, 9.2, 10.4], "log10_prefactor": 18.2}], "N(CH3)3*": [{"step": "N(CH3)3* → N(CH3)3(g)", "values": "as above"}, {"step": "N(CH3)3* → CH3N(CH2)CH3* + H*", "rev-vdW-DF2": [0.03, 1.58, -2.2, 0.4, 2.3], "r²SCAN+rVV10": [0.04, 1.67, -3.2, -0.5, 1.5], "optB88-vdW": [0.02, 1.64, -2.9, -0.2, 1.7], "RPBE": [0.24, 1.82, -4.8, -1.7, 0.4], "bonds_at_the_saddle": "C–H 1.55 Å", "log10_prefactor": 14.2}]}, "the_precursor_alone": {"about": "One dose and purge of the precursor on the clean face at 400 °C, in rev-vdW-DF2's simulation.", "gases_given_off_less_taken_up_per_nm2": {"TiF3(g)": 20, "TiF4(g)": -16, "AlF(g)": 2.4, "AlF3(g)": 0.27}, "left_on_each_nm2": {"Al*": 0.27, "F*": 0.17, "TiF4*": 0.12, "AlF*": 0.091}, "one_of_its_routes": "1/4 TiAl(s) + TiF4(g) → 5/4 TiF3(g) + 1/4 AlF(g)", "steps": [{"step": "TiF4(g) → TiF4*", "values": "as above"}, {"step": "TiF4* → TiF3* + F*", "rev-vdW-DF2": [0.86, 1.06, 2.3, 4.3, 5.7], "r²SCAN+rVV10": [1.01, 1.24, 0.4, 2.7, 4.3], "optB88-vdW": [0.87, 1.08, 2.2, 4.2, 5.6], "RPBE": [0.8, 1.0, 3.0, 4.8, 6.1], "bonds_at_the_saddle": "Ti–F 3.14 Å", "log10_prefactor": 13.6}, {"step": "TiF3* → TiF3(g)", "times": "5/4", "rev-vdW-DF2": [2.68, 2.68, -9.5, -4.7, -1.4], "r²SCAN+rVV10": [2.85, 2.85, -11.4, -6.3, -2.7], "optB88-vdW": [2.74, 2.74, -10.2, -5.3, -1.8], "RPBE": [1.83, 1.83, -0.5, 2.7, 5.0], "log10_prefactor": 18.8}, {"step": "TiAl(s) → Ti(s) + Al*", "times": "1/4", "reaction_energy_eV": {"rev-vdW-DF2": 1.06, "r²SCAN+rVV10": 1.22, "optB88-vdW": 1.03, "RPBE": 1.1}}, {"step": "Ti(s) → Ti*", "times": "1/4", "reaction_energy_eV": {"rev-vdW-DF2": 0.58, "r²SCAN+rVV10": 0.61, "optB88-vdW": 0.57, "RPBE": 0.46}}, {"step": "Al* + F* → AlF*", "times": "1/4", "rev-vdW-DF2": [-0.82, 0.07, 11.9, 12.0, 12.1], "r²SCAN+rVV10": [-0.96, 0.08, 11.7, 11.9, 12.0], "optB88-vdW": [-0.81, 0.05, 12.0, 12.2, 12.2], "RPBE": [-0.95, 0.0, 13.0, 13.1, 13.0], "bonds_at_the_saddle": "Al–F 2.91 Å", "log10_prefactor": 12.6}, {"step": "AlF* → AlF(g)", "times": "1/4", "rev-vdW-DF2": [2.1, 2.1, -6.1, -2.4, 0.2], "r²SCAN+rVV10": [2.62, 2.62, -11.6, -6.9, -3.7], "optB88-vdW": [2.02, 2.02, -5.3, -1.7, 0.8], "RPBE": [1.89, 1.89, -3.8, -0.5, 1.8], "log10_prefactor": 16.1}, {"step": "Ti* + F* → TiF*", "times": "1/4", "rev-vdW-DF2": [-0.75, 0.28, 9.9, 10.5, 10.8], "r²SCAN+rVV10": [-0.87, 0.33, 9.4, 10.0, 10.4], "optB88-vdW": [-0.73, 0.27, 10.0, 10.5, 10.9], "RPBE": [-0.93, 0.2, 10.7, 11.1, 11.4], "bonds_at_the_saddle": "Ti–F 3.19 Å", "log10_prefactor": 12.9}, {"step": "TiF* + F* → TiF2*", "times": "1/4", "rev-vdW-DF2": [-0.84, 0.3, 8.8, 9.4, 9.8], "r²SCAN+rVV10": [-0.99, 0.36, 8.2, 8.9, 9.3], "optB88-vdW": [-0.85, 0.28, 9.1, 9.6, 9.9], "RPBE": [-0.74, 0.37, 8.1, 8.8, 9.3], "bonds_at_the_saddle": "Ti–F 3.13 Å", "log10_prefactor": 12.0}, {"step": "TiF2* + F* → TiF3*", "times": "1/4", "rev-vdW-DF2": [-0.47, 0.26, 10.1, 10.6, 10.9], "r²SCAN+rVV10": [-0.57, 0.32, 9.4, 10.0, 10.4], "optB88-vdW": [-0.47, 0.25, 10.2, 10.6, 11.0], "RPBE": [-0.46, 0.18, 10.9, 11.2, 11.5], "bonds_at_the_saddle": "Ti–F 3.17 Å", "log10_prefactor": 12.8}]}, "by_thermodynamics": {"about": "Each reactant's most favourable overall reaction by itself or with the film, whatever its rate, among the calculated solids and this network's gases, by rev-vdW-DF2's free energy at 300 °C.", "TiF4": {"reaction": "5/2 TiAl(s) + TiF4(g) → 7/6 Ti3Al(s) + 4/3 AlF3(s)", "electronic energy, and free energy at 200, 300 and 400 °C with each gas at 1 bar, in eV": {"rev-vdW-DF2": [-2.31, -1.17, -0.95, -0.74], "r²SCAN+rVV10": [-2.84, -1.7, -1.48, -1.27], "optB88-vdW": [-2.74, -1.61, -1.39, -1.17], "RPBE": [-0.8, 0.34, 0.56, 0.78]}, "agreement": "The functionals disagree on the sign at 300 °C, where they differ by up to 2.04 eV, or 186% of its mean size."}, "AlH3(N(CH3)3)": {"reaction": "23 TiAl(s) + AlH3(N(CH3)3)(g) → 12 TiAl2(s) + Ti2N(s) + 6 TiH2(s) + 3 TiC(s)", "electronic energy, and free energy at 200, 300 and 400 °C with each gas at 1 bar, in eV": {"rev-vdW-DF2": [-14.9, -13.68, -13.28, -12.91], "r²SCAN+rVV10": [-15.83, -14.61, -14.22, -13.84], "optB88-vdW": [-14.8, -13.59, -13.19, -12.82], "RPBE": [-11.06, -9.85, -9.45, -9.08]}, "agreement": "The functionals agree on the sign at 300 °C, where they differ by up to 4.77 eV, or 38% of its mean size."}}, "decomposition_in_the_gas": {"method": "Single points in Gaussian bases in our DFT code, on PBE0-D3(BJ) structures, for the single steps that a search with the learned potential OrbMol-v2 found likeliest. Saddles have transition-state theory's rates, and bonds that break without one a ceiling, from rejoining at every collision. The rates are for 10 Pa of the vapour in 100 Pa of N2, and are forward ones alone, so less is lost where the products rejoin. Surfaces, chains and routes of several steps aren't counted, and can be far faster. Against 5 measured rates of silanes' and aluminium alkyls' eliminations at high pressure, the rates were off by a mean factor of 18.1 in ωB97M-V, 19.8 in PBE0-D3(BJ) and 86.0 in r²SCAN-D4. As free-energy barriers, in ωB97M-V, 8 differences between them of over 0.2 eV (0.68 on average) were 29% off, and 100% had the right sign. So ωB97M-V missed our pass mark (tenfold, with differences under 50% off and 85% right in sign). No transition metal's rate was checked, nor the slowing at low pressure. These rates aren't in the simulation.", "TiF4": {"fastest_at_400_°C": "TiF4 → TiF3 + F", "log10 of a ceiling on the calculated channels' forward rate per second at 200, 300 and 400 °C": {"ωB97M-V": [-42.3, -32.2, -25.2], "PBE0-D3(BJ)": [-42.5, -32.3, -25.3], "r²SCAN-D4": [-46.8, -35.9, -28.3], "ωB97M(2)": [-43.5, -33.2, -26.0], "CCSD(T)": [-43.4, -33.1, -26.0]}}, "AlH3(N(CH3)3)": {"fastest_at_400_°C": "AlH3(N(CH3)3) → AlH3 + N(CH3)3", "log10 of a ceiling on the calculated channels' forward rate per second at 200, 300 and 400 °C": {"ωB97M-V": [2.3, 4.2, 5.3], "PBE0-D3(BJ)": [2.3, 4.2, 5.3], "r²SCAN-D4": [2.0, 4.1, 5.2], "ωB97M(2)": [2.2, 4.2, 5.3], "CCSD(T)": [2.1, 4.1, 5.3]}}}}, "simulated_growth": {"about": "Simulated every 25 °C. Growth is the metal's atoms a nm² in the last cycle, and counts from 0.15. It's unlimited, as in chemical vapour deposition, if it's over 30 or if a dose of the precursor by itself still deposits over a quarter as much after 200 to 1,900 s of it, on the shared steps, which lack any traps or routes that this cycle's add. That deposit may then still be changing, by tenfold or more. What one reactant deposits otherwise is named at about that share, and etching is a net loss of the metal. Such rates assume an endless supply of gas. Self-limited growth needn't be saturated, since the cycle may clear the residues that stop a reactant by itself. A window is where growth is self-limited, the metal's share of the deposit is within 9 at.% of the film's, the precursor doesn't go on depositing with its residues, and no foreign solid is named. One is named only if it's favoured at the end of every dose (in unlimited growth, of the precursor's), among the elements and the incomplete set of compounds, nearly all binary, that were calculated. The face also has to hold over one atom a nm² of each of its foreign elements, even if only in whole ligands, so a solid may be favoured within a window too. Of several, the one that gains most for each of its atoms is named, though another may be more stable. All four functionals put every checked deposition from a halide, a carbonyl or RuO4 too far uphill, by about half of its enthalpy's mean size, so a lack of growth, or etching, may be false even where they agree.", "doubt": "No calculated solid limits how fast AlH3, AlHF2 and AlH2F can leave, so that volatility is assumed. AlF or AlF3 or TiF3 leaves as fast as its vapour pressure in the model allows at 275 to 450 °C in rev-vdW-DF2; 375 to 625 °C in r²SCAN+rVV10; 275 to 475 °C in optB88-vdW; 175 to 200 °C in RPBE. That rate is an upper bound, and the pressure can be several powers of ten off, so any etching, onset or end of growth there is unsure. In rev-vdW-DF2 at 275 to 400 °C a dose converts or removes nearly all of the main solid in the one layer within reach, so with a deeper reach it might go on.", "rev-vdW-DF2": {"outcomes": {"50 °C": "no growth of TiAl, with solid TiH2 favoured", "75 °C": "no growth of TiAl; the co-reactant by itself, from the clean face, goes on depositing its own metal", "100 to 150 °C": "the cycles deposit an excess of the co-reactant's metal; the co-reactant by itself, from the clean face, goes on depositing its own metal", "175 to 250 °C": "the cycles deposit an excess of the co-reactant's metal, off the film's composition; the co-reactant by itself, from the clean face, goes on depositing its own metal", "275 to 425 °C": "the cycles deposit an excess of the co-reactant's metal, off the film's composition; a dose converts or removes nearly all of the main solid within reach, so the amounts may depend on that assumed depth; the co-reactant by itself, from the clean face, goes on depositing its own metal", "450 to 650 °C": "the cycles deposit an excess of the co-reactant's metal; a dose converts or removes nearly all of the main solid within reach, so the amounts may depend on that assumed depth; the co-reactant by itself, from the clean face, goes on depositing its own metal"}, "°C": [100, 150, 200, 250, 300, 350, 400], "Ti in a cycle": [0, 0.014, 0.66, 5.3, 6.2, 5.2, 2.9], "Al in a cycle": [1.6, 49, 770, 14000, 120000, 550000, 1800000], "Ti from the precursor alone": [0, 0, 0, -0.0072, -0.14, "etches all within reach", "etches all within reach"], "atoms from AlH3(N(CH3)3) alone, in one dose after a long exposure of the clean face": [7.8, 200, 2400, 21000, 130000, 550000, 1800000], "still_changing_in_the_last_cycle": "50 and 100 to 125 °C", "at_75_°C_where_the_cycles_give_no_growth": {"left_on_each_nm2": {"H*": 18, "Al*": 18, "AlH3F*": 4.4, "TiHF3*": 3.5}, "most_limiting_step": "The face is still slowly filling with F, of which the doses remove less than they bring."}}, "r²SCAN+rVV10": {"°C": [100, 150, 200, 250, 300, 350, 400], "Ti in a cycle": [0, 0, 0.0073, 1.6, 5.6, 5.8], "Al in a cycle": [0.55, 370, 12000, 110000, 560000], "Ti from the precursor alone": [0, 0, 0, 0, -0.0075, 0], "atoms from AlH3(N(CH3)3) alone, in one dose after a long exposure of the clean face": [0.56, 32, 550, 4500, 31000, 150000, 570000], "still_changing_in_the_last_cycle": "75 and 200 °C", "at_100_°C_where_the_cycles_give_no_growth": {"left_on_each_nm2": {"H*": 18, "Al*": 18, "AlH3F*": 3.8, "TiHF3*": 3.7}, "most_limiting_step": "The face is still slowly filling with F, of which the doses remove less than they bring."}}, "optB88-vdW": {"outcomes": {"50 °C": "no growth of TiAl, with solid TiH2 favoured", "75 °C": "no growth of TiAl, with solid AlH3 (which is unstable to its elements at 300 °C, and so stands for an impure film) favoured; the co-reactant by itself, from the clean face, goes on depositing its own metal", "100 °C": "no growth of TiAl, with solid AlF3 favoured; the co-reactant by itself, from the clean face, goes on depositing its own metal", "125 °C": "the cycles deposit an excess of the co-reactant's metal, with solid AlF3 favoured; the co-reactant by itself, from the clean face, goes on depositing its own metal", "150 °C": "the cycles deposit an excess of the co-reactant's metal; the co-reactant by itself, from the clean face, goes on depositing its own metal", "175 °C": "the cycles deposit an excess of the co-reactant's metal, off the film's composition; the co-reactant by itself, from the clean face, goes on depositing its own metal", "200 °C": "the cycles deposit an excess of the co-reactant's metal, off the film's composition, with solid AlF3 favoured; the co-reactant by itself, from the clean face, goes on depositing its own metal", "225 °C": "the cycles deposit an excess of the co-reactant's metal, off the film's composition; the co-reactant by itself, from the clean face, goes on depositing its own metal", "250 to 425 °C": "the cycles deposit an excess of the co-reactant's metal, off the film's composition; a dose converts or removes nearly all of the main solid within reach, so the amounts may depend on that assumed depth; the co-reactant by itself, from the clean face, goes on depositing its own metal", "450 to 650 °C": "the cycles deposit an excess of the co-reactant's metal; a dose converts or removes nearly all of the main solid within reach, so the amounts may depend on that assumed depth; the co-reactant by itself, from the clean face, goes on depositing its own metal"}, "°C": [100, 150, 200, 250, 300, 350, 400], "Ti in a cycle": [0, 0.031, 1.3, 6.6, 7.4, 8.8, 6.0], "Al in a cycle": [0.21, 24, 490, 8300, 60000, 290000, 960000], "Ti from the precursor alone": [0, 0, 0, -0.05, 0, "etches all within reach", "etches all within reach"], "atoms from AlH3(N(CH3)3) alone, in one dose after a long exposure of the clean face": [2.6, 62, 920, 9000, 60000, 290000, 960000], "still_changing_in_the_last_cycle": "100 to 125 °C", "at_100_°C_where_the_cycles_give_no_growth": {"left_on_each_nm2": {"Al*": 18, "H*": 11, "AlH3F*": 9.4, "TiHF3*": 3.7}, "most_limiting_step": "None was found within a few cycles, but making AlH2F* → AlH2F(g) ten times faster both ways helps later. Over the last 20 of 200 more cycles the mean growth is 0.0012 with that haste, and 0.00041 without. No other step was followed so long."}}, "RPBE": {"outcomes": {"50 °C": "no growth of TiAl, with solid TiH2 favoured", "75 °C": "no growth of TiAl", "100 to 125 °C": "the cycles deposit an excess of the co-reactant's metal; the co-reactant by itself, from the clean face, goes on depositing its own metal", "150 to 200 °C": "the cycles deposit an excess of the co-reactant's metal, off the film's composition; the co-reactant by itself, from the clean face, goes on depositing its own metal", "225 to 325 °C": "the cycles deposit an excess of the co-reactant's metal, off the film's composition; a dose converts or removes nearly all of the main solid within reach, so the amounts may depend on that assumed depth; the co-reactant by itself, from the clean face, goes on depositing its own metal", "350 °C": "the cycles deposit an excess of the co-reactant's metal; a dose converts or removes nearly all of the main solid within reach, so the amounts may depend on that assumed depth; the co-reactant by itself, from the clean face, goes on depositing its own metal", "375 to 425 °C": "the cycles deposit an excess of the co-reactant's metal; the co-reactant by itself, from the clean face, goes on depositing its own metal", "450 to 650 °C": "the cycles deposit an excess of the co-reactant's metal; a dose converts or removes nearly all of the main solid within reach, so the amounts may depend on that assumed depth; the co-reactant by itself, from the clean face, goes on depositing its own metal"}, "°C": [100, 150, 200, 250, 300, 350, 400], "Ti in a cycle": [0, 0.38, 1.8, 6.4, 7.6, 0.053, 0], "Al in a cycle": [1.2, 36, 410, 3100, 15000, 52000, 140000], "Ti from the precursor alone": [0, -0.0083, -0.052, "etches all within reach", "etches all within reach", "etches all within reach", "etches all within reach"], "atoms from AlH3(N(CH3)3) alone, in one dose after a long exposure of the clean face": [1.1, 37, 410, 3100, 15000, 52000, 140000], "still_changing_in_the_last_cycle": "50 °C", "at_75_°C_where_the_cycles_give_no_growth": {"left_on_each_nm2": {"Al*": 18, "H*": 11, "AlH*": 6.3, "TiHF3*": 3.6}, "most_limiting_step": "TiF* → Ti* + F*, in the dose and purge of AlH3(N(CH3)3). Its barrier on the bare face is 1.14 eV. Made ten times faster both ways, it raises the growth a few cycles later from 5.8e-05 to 0.00052, the most of 21 tried that pile up no residue. Over the last 20 of 200 more cycles the mean growth is 0.00045 with that haste, and 8.1e-05 without. It makes a bare adatom, which real growth may not need."}}, "rev-vdW-DF2, if every adsorbate crowds every other": {"50 °C": "no growth of TiAl, with solid TiH2 favoured", "75 °C": "no growth of TiAl, with solid TiH2 favoured; the co-reactant by itself, from the clean face, goes on depositing its own metal", "100 °C": "no growth of TiAl, with solid AlF3 favoured; the co-reactant by itself, from the clean face, goes on depositing its own metal", "125 °C": "no growth of TiAl; the co-reactant by itself, from the clean face, goes on depositing its own metal", "150 °C": "growth, off the film's composition; the co-reactant by itself, from the clean face, goes on depositing its own metal", "175 to 200 °C": "the cycles deposit an excess of the co-reactant's metal, off the film's composition; the co-reactant by itself, from the clean face, goes on depositing its own metal", "225 to 250 °C": "the cycles deposit an excess of the co-reactant's metal; the co-reactant by itself, from the clean face, goes on depositing its own metal", "275 to 350 °C": "the cycles deposit an excess of the co-reactant's metal, off the film's composition; the co-reactant by itself, from the clean face, goes on depositing its own metal", "375 to 400 °C": "the cycles deposit an excess of the co-reactant's metal, off the film's composition; a dose converts or removes nearly all of the main solid within reach, so the amounts may depend on that assumed depth; the co-reactant by itself, from the clean face, goes on depositing its own metal", "425 to 625 °C": "the cycles deposit an excess of the co-reactant's metal; a dose converts or removes nearly all of the main solid within reach, so the amounts may depend on that assumed depth; the co-reactant by itself, from the clean face, goes on depositing its own metal", "650 °C": "etching; a dose converts or removes nearly all of the main solid within reach, so the amounts may depend on that assumed depth; the co-reactant by itself, from the clean face, goes on depositing its own metal"}, "rev-vdW-DF2, if a metal atom can join or leave the film with one halogen, as at a kink": {"50 °C": "no growth of TiAl, with solid TiH2 favoured", "75 °C": "no growth of TiAl; the co-reactant by itself, from the clean face, goes on depositing its own metal", "100 °C": "the cycles deposit an excess of the co-reactant's metal; the co-reactant by itself, from the clean face, goes on depositing its own metal", "125 °C": "the cycles deposit an excess of the co-reactant's metal, with solid AlF3 favoured; the co-reactant by itself, from the clean face, goes on depositing its own metal", "150 °C": "the cycles deposit an excess of the co-reactant's metal; the co-reactant by itself, from the clean face, goes on depositing its own metal", "175 to 250 °C": "the cycles deposit an excess of the co-reactant's metal, off the film's composition; the co-reactant by itself, from the clean face, goes on depositing its own metal", "275 to 425 °C": "the cycles deposit an excess of the co-reactant's metal, off the film's composition; a dose converts or removes nearly all of the main solid within reach, so the amounts may depend on that assumed depth; the co-reactant by itself, from the clean face, goes on depositing its own metal", "450 to 650 °C": "the cycles deposit an excess of the co-reactant's metal; a dose converts or removes nearly all of the main solid within reach, so the amounts may depend on that assumed depth; the co-reactant by itself, from the clean face, goes on depositing its own metal"}}, "one_simulated_cycle": {"about": "Cycle 10 of rev-vdW-DF2's simulation at 175 °C, on each nm². Only the largest amounts are given.", "doses": [{"dose": "TiF4", "gases_given_off_less_taken_up": {"H2(g)": 4.1, "AlHF2(g)": 0.29, "TiF4(g)": -0.23, "AlH2F(g)": 0.016}, "left_after_its_purge": {"Al*": 18, "H*": 7.8, "AlF*": 3.7, "AlH*": 2.4, "TiHF3*": 1.8, "TiF4*": 1.8}, "change_in_solids": {"Al(s)": -0.049}}, {"dose": "AlH3(N(CH3)3)", "gases_given_off_less_taken_up": {"H2(g)": 460, "AlH3(N(CH3)3)(g)": -340, "N(CH3)3(g)": 340, "AlH3(g)": 31, "AlHF2(g)": 0.12, "AlH2F(g)": 0.058}, "left_after_its_purge": {"Al*": 18, "H*": 8.4, "AlH3F*": 4.5, "TiHF3*": 2.0, "AlH*": 1.9, "AlF*": 1.8}, "change_in_solids": {"Al(s)": 300, "Al3Ti(s)": 0.22}}]}, "simulated_window_up_to_400_°C": {"rev-vdW-DF2": "none", "r²SCAN+rVV10": "none", "optB88-vdW": "none", "RPBE": "none", "agreement": "No functional has one.", "rev-vdW-DF2, if every adsorbate crowds every other": "none", "rev-vdW-DF2, if a metal atom can join or leave the film with one halogen, as at a kink": "none"}}